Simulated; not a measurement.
{"formula": "Tl2NpF6", "space_group": "P4_2/mnm", "property": "electric field gradients and quadrupole couplings", "method": {"name": "r²SCAN+U (U = 1 eV on Np)", "program": "dft", "known_error": "In our tests on 74 crystals, none a known magnet or with a U, 83 quadrupole couplings lay typically 10% from the measured ones, but small ones can be far off, and in four salts with nearly degenerate d orbitals Fe's Mössbauer splittings were mostly 1.6 to 3 times too large."}, "notes": ["The gradients are for atoms at rest. Vzz is the tensor's principal value of largest size. A site's number counts its element's sites in the structure's order.", "Spin–orbit coupling is left out, which can move the gradients at and beside Tl and Np. In our tests it moved some heavy elements' by next to nothing, and Bi's in Bi₂Se₃ by over half.", "We haven't compared a gradient at Tl with measurement, so the known error doesn't cover it.", "The gradients are those of the magnetic state, whose order, uneven filling of the orbitals or slight distortion can give a site a gradient or an asymmetry that the structure's symmetry forbids. Where it makes a site's atoms differ, the largest is given.", "The remaining notes are on the crystal's structure and ground state.", "The ground state's moments on neptunium are the spins alone, without the orbital moments that spin–orbit coupling brings. The real moments on neptunium, and their order, may be quite different, or they may vanish.", "With spin–orbit coupling a gap in r²SCAN+U is usually too narrow, so it needn't be nearer the real one than the gap without.", "r²SCAN+U can choose the wrong magnetic order, or give one to a crystal that really has none."], "caution": "Some of these results are doubtful; see the notes after them.", "structure": {"cell": {"a": 5.804, "c": 12.319}, "sites": [["Tl", "4e", 0, 0, 0.3363], ["Np", "2a", 0, 0, 0], ["F", "4f", 0.2668, 0.2668, 0], ["F", "8j", 0.3212, 0.3212, 0.3702]], "relaxed_in": "r²SCAN+U (U = 1 eV on Np)", "starting_structure": "a calculated one from the Alexandria database"}, "values": {"sites": {"Tl": {"Vzz_1e21_V_per_m2": 6.24, "asymmetry": 0.93}, "Np": {"Vzz_1e21_V_per_m2": null}, "F1": {"Vzz_1e21_V_per_m2": 3.7, "asymmetry": 0.53, "Vzz_axis": "at right angles to c (towards a neighbouring Np)"}, "F2": {"Vzz_1e21_V_per_m2": 3.19, "asymmetry": 0.45, "Vzz_axis": "towards a neighbouring Np"}}}, "ground_state": {"method": "r²SCAN+U", "program": "dft", "energy_above_hull_meV_per_atom": 51, "magnetic_order": "ferromagnetic", "kind_of_order_is_decided_in_this_method": false}, "notes_on_the_results": {"notes": ["In 10²¹ V/m², Vzz comes out as −18.3 (asymmetry 0.64) at Np. That isn't given as a value, since the f shell may be partly filled, and this calculation can't be relied on for which of its orbitals are filled.", "By Löwdin's projections, F1's p orbital along the axis of Vzz holds 1.80 electrons, and the two across it 1.88 each on average; F2's p orbital along the axis of Vzz holds 1.80 electrons, and the two across it 1.88 each on average. These counts move charge from anions to cations, so they compare only between sites with like neighbours, and to about 0.03 electron. In our tests an imbalance of under 0.2 electron followed the gradient poorly.", "Where the asymmetry is near 1, Vzz's sign and axis say little.", "The remaining notes are on the crystal's structure and ground state.", "Another structure of this formula, one from the Materials Project in space group Cmcm, lies 51 meV per atom below the crystal.", "The magnetic order is undecided, since the lowest states are too close to rank with confidence.", "The gap depends on the order: in r²SCAN+U and on the same k-points, another state, with opposed spins and no net moment, has a gap that is 0.11 eV wider.", "The electrons with a U may settle in several states, and this is the lowest that a search found in this cell."]}, "run_times": {"this_property": ["r²SCAN+U single point with electric field gradients (18 atoms, 100 k-points, spin-polarised): 21 s on 16 vCPUs (Intel Xeon).", "r²SCAN+U single point (18 atoms, 100 k-points, spin-polarised): 41 s on 16 vCPUs (Intel Xeon).", "Together these used 17 vCPU-minutes."]}}